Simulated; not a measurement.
{"formula": "AgAlTeS", "space_group": "I2_12_12_1", "property": "surface energy and band edges", "of": {"face": "(1 0 1)", "terminations": ["Te, with Al at 0.53 Å beneath it as cut", "Ag, with S at 0.81 Å beneath it as cut"]}, "method": {"name": "r²SCAN+rVV10 on a slab, with HSE06 for the band edges that are marked so", "program": "dft", "known_error": "In our tests on ten faces, ionisation energies were on average 0.4 eV off in HSE06 and 0.8 in r²SCAN, and up to 1.1 and 1.7 too low (MgO), and seven faces' affinities 0.3 and 0.4 eV off on average, and up to 0.9 and 1.2; the surface energy is untested."}, "notes": ["The cut breaks 5.1 Ag–Te (2.78 Å), 2.6 Ag–S (2.61 Å) and 2.6 Al–S (2.27 Å) bonds per nm², for the two new faces together.", "The slab's two sides differ, so its energy and stress are their means, and any pair of numbers is in the order of the terminations.", "The slab is bare and stoichiometric. A learned potential (PET-OMat) chose its cut and starting positions, from which r²SCAN+rVV10 relaxed it, with its middle held. A reconstruction may have been missed.", "The values leave out spin–orbit coupling.", "The remaining notes are on the crystal's structure and ground state.", "r²SCAN+rVV10 puts Cu's and Ag's filled d levels too high, so such a compound's gap is typically 0.6 to 1.1 eV too narrow, and can close."], "caution": "Some of these results are doubtful; see the notes after them.", "structure": {"cell": {"a": 5.844, "b": 6.264, "c": 11.018}, "sites": [["Ag", "4c", 0, 0.25, 0.0933], ["Al", "4c", 0, 0.25, 0.6125], ["Te", "4a", 0.2596, 0, 0.25], ["S", "4b", 0.25, 0.5547, 0]], "relaxed_in": "r²SCAN+rVV10", "starting_structure": "a calculated one from the Open Quantum Materials Database", "slab": {"atoms": 32, "thickness_A": 20.7, "surface_cell": {"a": 6.26, "b": 6.98, "gamma": 116.7}}}, "values": {"mean_surface_energy_J_per_m2": 0.54, "ionisation_energy_eV": [5.64, 5.61], "electron_affinity_eV": [4.2, 4.16], "ionisation_energy_hse06_eV": [5.95, 5.89], "electron_affinity_hse06_eV": [4.04, 3.97], "mean_tensile_surface_stress_averaged_over_directions_N_per_m": 0.0, "outer_atoms_move_out_from_slab_middle_A": [{"Te": 0.04}, {"Ag": -1.0}]}, "ground_state": {"method": "r²SCAN+rVV10", "program": "dft", "energy_above_hull_meV_per_atom": 66, "magnetic_order": "none"}, "notes_on_the_results": {"notes": ["Relaxing moves Ag atoms by up to 1.1 Å, so the values are of a face that has rearranged, and may no longer end as it was cut."]}, "run_times": {"this_property": ["The learned potential PET-OMat, first guess at the structure, which DFT may not use (8 atoms): 9 s on 4 vCPUs (AMD EPYC).", "The learned potential PET-OMat, screening and relaxations of candidate slabs, 3 runs (at most 128 atoms): from 81 s (1 face) to 4.5 min (14 faces) on 16 vCPUs, summing to 8.1 min.", "r²SCAN+rVV10 single point, 9 runs (cell with vacuum): from 13 s (24 atoms, 12 k-points) to 24 s (32 atoms, 12 k-points) on 16 vCPUs (AMD EPYC), summing to 2.8 min.", "r²SCAN+rVV10 single point, 6 runs: from 11 s (8 atoms, 54 k-points) to 25 s (24 atoms, 6 k-points, cell with vacuum) on 4 vCPUs (AMD EPYC), summing to 1.8 min.", "r²SCAN+rVV10 relaxation in a fixed cell, 6 runs (9 k-points, cell with vacuum): from 25 s (24 atoms, 7 steps) to 42 s (40 atoms, 6 steps) on 16 vCPUs (AMD EPYC), summing to 3.3 min.", "r²SCAN+rVV10 single point with band energies, 3 runs (cell with vacuum): from 30 s (32 atoms, 12 k-points, bands at 20 k-points) to 63 s (32 atoms, 12 k-points, bands at 29 k-points) on 16 vCPUs (AMD EPYC), summing to 2.4 min.", "r²SCAN+rVV10 single point with band energies, 2 runs (8 atoms, bands at 1 k-point): 9 s (32 k-points) and 11 s (75 k-points) on 4 vCPUs (AMD EPYC).", "HSE06 single point with band energies (8 atoms, 75 k-points, bands at 4 k-points): 23 s on 16 vCPUs (AMD EPYC).", "HSE06 single point, 3 runs (24 atoms, cell with vacuum): from 23 s (4 k-points) to 39 s (6 k-points) on 16 vCPUs (AMD EPYC), summing to 88 s.", "Together these used 5.1 vCPU-hours.", "These runs were for 3 cuts of its faces together."]}}